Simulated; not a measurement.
{"formula": "Rb2NaYF6", "space_group": "Fm-3m", "property": "refractive index and optical absorption", "method": {"name": "r²SCAN by independent particles, moved to HSE06's gap, without excitons, local fields, phonons or spin–orbit coupling", "program": "dft", "known_error": "In our tests on 54 crystals with direct gaps over 1.2 eV, it missed the refractive index measured below the gap by 3% on average, while Abbe numbers were about a quarter too high, and absorption near the edge was often only half the measured."}, "notes": ["The onsets rest on HSE06's gap, which is too narrow in such halides, and leave out excitons, which lower a real edge and so take back part of that error. In our tests on five, that gap lay from 1.5 eV under the measured edge of absorption to 0.3 above it.", "The remaining notes are on the crystal's structure and ground state.", "The gap of a halide in r²SCAN is typically 25 to 35% too narrow, by our tests."], "values": {"refractive_index_at_long_wavelengths": 1.44, "electronic_permittivity": 2.06, "refractive_index_at_589_nm": 1.44, "abbe_number": 98, "onset_of_direct_absorption_at_1_per_μm_eV": 9.0, "onset_above_band_gap_eV": 0.15, "onset_of_direct_absorption_at_10_per_μm_eV": 9.89, "direct_absorption_at_589_nm_per_μm": 0, "efficiency_of_an_ideal_solar_cell_0.5_μm_thick_by_direct_absorption_percent": 0.0}, "structure": {"cell": {"a": 8.829}, "sites": [["Rb", "8c", 0.25, 0.25, 0.25], ["Na", "4a", 0, 0, 0], ["Y", "4b", 0.5, 0.5, 0.5], ["F", "24e", 0.2554, 0, 0]], "relaxed_in": "r²SCAN", "starting_structure": "a measured one from the Crystallography Open Database"}, "ground_state": {"method": "r²SCAN", "program": "dft", "energy_above_hull_meV_per_atom": 3, "magnetic_order": "none"}, "notes_on_the_results": {"notes": ["Every transition is moved up by 1.25 eV, which makes the least direct gap 8.84 eV, as in HSE06. That is also its band gap.", "The transition across r²SCAN's least direct gap, at Γ, is forbidden or nearly so: its Kane energy 2|p|²/m is under 0.01 eV. The first transition at that point whose mean Kane energy is 1 eV or more lies 0.15 eV higher.", "Up to 16 eV, the mean ε₂, smoothed, has peaks of 3.3 at 11.0 eV, 2.8 at 12.3 eV, 0.91 at 13.6 eV and 2.9 at 15.0 eV."]}, "run_times": {"this_property": ["HSE06 single point with band energies (10 atoms, 3×3×3 k-mesh, bands at 3 k-points): 10 s on 16 vCPUs (AMD EPYC).", "r²SCAN single point with independent-particle optics, 2 runs (10 atoms, 5×5×5 k-mesh): 6 s (1 k-point for the optics, 33 empty bands) and 34 s (48 empty bands) on 4 vCPUs (AMD EPYC).", "Together these used 5.3 vCPU-minutes."]}}